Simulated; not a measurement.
{"fragment": "CH2CCHCCH", "formula": "C5H4", "face": "η₂-CuAl(001)", "about": "Part of a network of reactions for the thermal atomic layer deposition of CuAl on itself. The slab was cut from the crystal at rev-vdW-DF2's lattice (a = 12.064, b = 4.085, c = 6.914 Å), and is 11.3 Å thick, with its lowest 70% of atoms held and Al and Cu outermost. That cell is monoclinic, with β = 124.9°. In rev-vdW-DF2 it had the lowest surface energy of 43 endings of 6 low-index faces that aren't polar, each in its smallest cell, at chemical potentials midway between those of the film's equilibria with its two neighbouring solids. In rev-vdW-DF2's tests of this slab with Cl, CO and an adatom, a finer k-mesh than the energies' moved an energy of adsorption by up to 0.02 eV (1.6%), a wider cell (where the site was the same) by 0.01 eV (1.1%), and more held layers by 0.05 eV (3.6%), where the percentages are of those energies' mean size. The film is taken to be this form of the crystal, though it may grow in another, or be amorphous.", "method": "Plane-wave PAW DFT. rev-vdW-DF2 made the structures and vibrations, from starts that learned potentials proposed, and r²SCAN+rVV10, optB88-vdW and RPBE are single points on those structures. optB88-vdW is close kin to rev-vdW-DF2, so their agreement shows little, and RPBE has no dispersion, so it binds large fragments too weakly. A star marks what is adsorbed. Each fragment is alone in its cell on a clean face, where a film that grows is crowded and rough. Energies are electronic, with no zero-point energy unless they say so. The slab is Al60Cu55, with its lowest 80 atoms held, in a cell of 1.23 nm² by 27.5 Å, with a dipole correction. Its k-mesh is 2×2 shifted for structures and 3×3 shifted for energies, which are extrapolated from a Gaussian smearing of 0.2 eV. Each energy had a search for lower electronic states. rev-vdW-DF2's also tested for a magnet, and the other methods have spin only where it found one. Free molecules and solids were relaxed in rev-vdW-DF2 too, in cells and meshes of their own, and each method has one cutoff for them and the slab. Atoms count as bonded within 1.22 times the sum of their covalent radii plus 0.1 Å, and hollows of different stacking aren't told apart. Wavenumbers are with the slab held still, so by the reduced mass the stretch of a bond to one of its atoms is too low, by up to about half where that atom is much the lighter.", "search": "The learned potential PET-MAD relaxed 112 starts, which were made by docking it at random sites. It then tried 96 changes to the lowest. Another learned potential relaxed 144 more starts. DFT relaxed 5 of the proposed structures.", "known_errors": ["Against 9 binding energies of H, O and small molecules on Ru, Rh and Ir, derived from measurements, the mean absolute error was 0.33 eV (29% of the mean size) in rev-vdW-DF2, 0.49 (43%) in r²SCAN+rVV10, 0.33 (29%) in optB88-vdW and 0.29 (25%) in RPBE. In rev-vdW-DF2, all of them were too strong. RPBE's error is mostly that of NH₃ and two alkanes, which it binds too weakly or not at all. In rev-vdW-DF2, 7 differences between them of over 0.2 eV (0.61 on average) were 25% off, and 100% had the right sign. So rev-vdW-DF2 missed our pass mark (0.2 eV and 25%, with differences under 50% off and 85% right in sign). Trends between faces are barely tested. No measured case had a halogen, a precursor or a large ligand, or was on Mo or a compound.", "A random 75 early fragments were searched again, about three times as hard and from another seed. In rev-vdW-DF2 that found a state over 0.1 eV lower (3% of a mean formation energy) in 6 of them, by at most 0.8 eV. The larger ones among them had had about 50 to 65 starts on PET-MAD, where later ones have 112."], "first_starts_that_became_something_else_on_PET-MAD": {"cyclo[C(CH2)CHCCH]*": 1}, "adsorption_energy_eV": {"reaction": "CH2CCHCCH(g) → CH2CCHCCH*", "rev-vdW-DF2": -3.08, "r²SCAN+rVV10": -3.07, "optB88-vdW": -3.25, "RPBE": -1.89, "range": "1.36 eV, 48% of their mean size (0.18 eV without RPBE)", "signs": "agree"}, "formation_energy_eV": {"reaction": "5 CH4(g) → CH2CCHCCH* + 8 H2(g)", "rev-vdW-DF2": 6.29, "r²SCAN+rVV10": 7.27, "optB88-vdW": 5.98, "RPBE": 7.75, "range": "1.77 eV, 26% of their mean size (1.29 eV without RPBE)", "signs": "agree"}, "desorption": {"about": "Whole, by detailed balance with an ideal gas, assuming that every collision sticks with no barrier, on 15 sites a nm². It may react sooner. The adsorbate's atoms vibrate harmonically on a rigid slab, with imaginary modes and those under 50 cm⁻¹ raised to that, which understates the entropy of what is loosely bound.", "°C": [200, 300, 400], "rev-vdW-DF2_zero_point_change_on_adsorbing_eV": 0.05, "free_energy_of_adsorption_at_10_Pa_eV": {"rev-vdW-DF2": [-1.55, -1.23, -0.91], "r²SCAN+rVV10": [-1.54, -1.22, -0.91], "optB88-vdW": [-1.72, -1.4, -1.09], "RPBE": [-0.37, -0.05, 0.27]}, "log10_rate_constant_per_s": {"rev-vdW-DF2": [-12.5, -6.9, -2.9], "r²SCAN+rVV10": [-12.4, -6.8, -2.9], "optB88-vdW": [-14.3, -8.4, -4.2], "RPBE": [0.1, 3.5, 5.9], "range": [14.4, 11.9, 10.1], "range_without_RPBE": [1.9, 1.6, 1.3]}}, "in_rev-vdW-DF2": {"bonded": "C to 1 Al (×4)", "bonds_to_the_slab_Å": {"C1–Al(s)": [1.99], "C3–Al(s)": [2.03], "C6–Al(s)": [2.02], "C7–Al(s)": [2.06]}, "own_bonds_Å": {"C1–H2": 1.11, "C1–C3": 1.36, "C3–C4": 1.46, "C4–H5": 1.1, "C4–C6": 1.37, "C6–C7": 1.48, "C7–H8": 1.1, "C7–H9": 1.1}, "bader_charge_e": -2.63, "bader_charges_e": {"C1": -0.69, "H2": 0.01, "C3": -0.64, "C4": -0.08, "H5": 0.01, "C6": -0.65, "C7": -0.58, "H8": -0.02, "H9": -0.0}, "work_function_eV": {"clean": 4.09, "with_it": 4.46}, "largest_move_of_a_slab_atom_Å": 0.58, "wavenumbers_cm-1": "118 198 215 247 282 341 385 410 486 534 599 636 782 815 928 950 1013 1074 1118 1236 1372 1418 1466 2903 2909 2926 2957", "poses_and_their_eV_above_it_on_the_structures_mesh": [["C to 1 Al (×4)", 0.0], ["C to 1 Al (×4)", 0.07], ["C to 1 Al (×3); C to 1 Cu; C to 1 Al and 1 Cu", 0.19], ["C to 1 Al and 1 Cu (×2); C to 1 Al (×3)", 0.22], ["C to 1 Al and 1 Cu (×2); C to 2 Al; C to 1 Al; C to 1 Cu", 0.22]], "structure_Å": "C1 0.00 0.00 1.83; H2 -0.22 -0.70 2.65; C3 1.27 0.48 1.73; C4 2.50 0.02 2.35; H5 3.03 0.72 3.01; C6 3.18 -1.06 1.84; C7 4.63 -1.25 2.08; H8 4.94 -2.31 2.19; H9 5.02 -0.66 2.92; Al(s) -1.24 0.11 0.28; Al(s) 1.96 1.52 0.13; Al(s) 2.34 -2.01 0.27; Al(s) 5.43 -0.61 0.29"}, "run_times": ["a search for a fragment's poses with the learned potential PET-MAD (124 atoms): 752 s on 16 vCPUs (AMD EPYC).", "relaxations with a learned potential, and not DFT (124 atoms): 15 s on one shared H100.", "rev-vdW-DF2 relaxation of a slab, 6 runs (115 to 124 atoms): 109 to 336 s each on 16 vCPUs (AMD EPYC, Intel Xeon).", "rev-vdW-DF2 single point on a slab, with a search for lower electronic states, 3 runs (115 to 124 atoms): 61 to 696 s each on 16 vCPUs (Intel Xeon).", "r²SCAN+rVV10 single point on a slab, with a search for lower electronic states, 2 runs (115 to 124 atoms): 171 to 187 s each on 16 vCPUs (AMD EPYC).", "optB88-vdW single point on a slab, with a search for lower electronic states, 2 runs (115 to 124 atoms): 86 to 266 s each on 16 vCPUs (AMD EPYC, Intel Xeon).", "RPBE single point on a slab, with a search for lower electronic states, 2 runs (115 to 124 atoms): 43 to 110 s each on 16 vCPUs (AMD EPYC, Intel Xeon).", "rev-vdW-DF2 force constants of an adsorbate by finite differences in the DFT code, 2 runs (124 atoms): 590 to 857 s each on 16 vCPUs (AMD EPYC, Intel Xeon)."]}